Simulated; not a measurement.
{"formula": "In3AlSb4", "space_group": "P-43m", "property": "vacancy", "of": {"defect": "Al vacancy", "charge": 0}, "method": {"name": "r²SCAN+rVV10 supercell, relaxed in a fixed cell", "program": "dft", "known_error": "In 25 pure metals the vacancy's energy was 0.3 eV from the measured one on average and up to 1.1 eV off, and five vacancies other than O's in compounds with a gap were 0.2 to 1.1 eV too low; no alloy or metallic compound was checked, and of magnetic compounds only two oxides, whose O vacancies were 0.3 and 0.9 eV too high."}, "notes": ["It is in a supercell of 64 atoms that repeats every 12.9 Å.", "In the compound the chemical potential of Al is at most its element's, and wherever it is lower, the vacancy costs less by as much.", "This functional tends to spread holes that may really be localised, with a distortion and a deep level, and no starting structure was made to localise a single one.", "Only the neutral defect was calculated, though in a crystal with a gap a charged one may cost less.", "The values leave out spin–orbit coupling.", "The remaining notes are on the crystal's structure and ground state.", "Without spin–orbit coupling, a narrow gap in r²SCAN+rVV10 of a compound of Sb, Te, Hg or Tl can be too wide as well as too narrow.", "With spin–orbit coupling a gap in r²SCAN+rVV10 is usually too narrow, so it needn't be nearer the real one than the gap without."], "caution": "Some of these results are doubtful; see the notes after them.", "values": {"formation_energy_with_its_atom_put_in_its_element_eV": 2.57, "the_same_with_no_atom_moved_eV": 3.04, "element_as": "fcc Al (space group Fm-3m)", "change_of_net_moment_muB": null}, "structure": {"cell": {"a": 6.427}, "sites": [["In", "3c", 0, 0.5, 0.5], ["Al", "1a", 0, 0, 0], ["Sb", "4e", 0.2415, 0.2415, 0.2415]], "relaxed_in": "r²SCAN+rVV10", "starting_structure": "an ordered model of a disordered alloy, made by putting other elements into a structure from the Materials Project or the Crystallography Open Database and relaxing it with the learned potential PET-OMat"}, "ground_state": {"method": "r²SCAN+rVV10", "program": "dft", "energy_above_hull_meV_per_atom": 6, "magnetic_order": "none"}, "notes_on_the_results": {"notes": ["The energy with no atom moved is rough, since it adds the gain by relaxing as found on the relaxation's coarser k-points.", "Relaxing moves the nearest atoms: 4 Sb by 0.33 Å inwards.", "It has no moment in this cell, where both spins share an odd number of electrons equally, though a lone vacancy would have at least one unpaired. The crystal's gap in r²SCAN+rVV10 is 0.59 eV, and the vacancy leaves 3.0 holes in the valence band or near it. Electrons or holes crowd the band of so small a cell, and an estimate of that, 0.14 eV, has been taken off the energy. Even so, the vacancy's energy can lie 0.5 eV from a lone one's.", "The final run's finer k-points raised the vacancy's energy by 0.18 eV, which is included. A learned potential (PET-OMat) gave DFT its first guess, and found no other low minimum by pushing the atoms around this vacancy. From the undistorted crystal, DFT reached the same energy. A further starting structure for DFT had a new bond between two of the vacancy's anions. That gave no clearly lower form.", "The remaining notes are on the crystal's structure and ground state.", "Another structure of this formula, one built by analogy with a form of In₃GaSb₄, in space group I-42m, lies 5 meV per atom below the crystal."]}, "run_times": {"this_property": ["The learned potential PET-OMat, relaxations of a supercell with a vacancy (63 atoms, 1 defect position): 25 s on 16 vCPUs (AMD EPYC).", "r²SCAN+rVV10 relaxation in a fixed cell, 7 runs (4 k-points): from 23 s (64 atoms, 4 steps) to 58 s (63 atoms, 9 steps) on 16 vCPUs (AMD EPYC), summing to 4.3 min.", "r²SCAN+rVV10 single point, 9 runs (63 atoms, spin-polarised): from 27 s (4 k-points) to 76 s (3×3×3 k-mesh) on 16 vCPUs (AMD EPYC), summing to 6.6 min.", "r²SCAN+rVV10 single point, 2 runs (8 atoms): 8 s (32 k-points) and 13 s (6×6×6 k-mesh) on 4 vCPUs (AMD EPYC).", "Together these used 3.0 vCPU-hours.", "Its runs, timed or not, include those on the perfect crystal, but not any shared ones behind its element's energy."]}}